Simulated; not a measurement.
{"property": "binding of a point defect to a dislocation", "host": "Si", "host_structure": "diamond-cubic", "dislocation": "90° Shockley partial", "burgers_vector": "1/6⟨112⟩, 2.22 Å long", "line": "⟨110⟩", "glide_plane": "{111}", "form": "glide set, with the double-period reconstruction", "defect": "interstitial Si", "series": ["Interstitials at the 90° Shockley partial (double period) in Si, by defect", "Interstitial Si at the dislocations of Si, by dislocation", "Interstitial Si at the 90° Shockley partial (double period) in diamond-cubic elements, by host"], "definition": "The defect's energy in the perfect crystal less that at its best place found at the core, each over the same cell without it, so that a positive value means attraction. The defect is defined by the atoms added and removed, and may take any shape. The main value has the Fermi level at the middle of each method's own gap, and on each side the charge that HSE06 makes stable there, among those found. The cores' own bands keep their filling.", "cell": "A periodic cell of 576 atoms, 15.4 Å long along the line, has two straight dislocations of opposite sign, joined by a ribbon of intrinsic stacking fault. Each lies 19 Å from the nearest other, and the cell was strained to cancel its mean stress, except along the line. One dislocation takes the defect.", "method": "Plane-wave PAW DFT in our DFT code, at 0 K, with no vibrations or spin–orbit coupling. Every run has a cutoff of 330 eV (the middle of its fade, and below the program's default for many elements) and Gaussian smearing of 0.01 eV. r²SCAN relaxed the structures, at its own lattice. The values in HSE06 and a dielectric-dependent r²SCAN hybrid (8.5% exact exchange, which is 1/ε∞ in r²SCAN) are single points on those. Each supercell's energy follows our DFT code's search for lower electronic states, magnetic ones included. The reference is a perfect supercell of 576 atoms with the same length along the line. Forces are under 0.02 eV/Å, at the k-point (¼, ¼, ¼). Charged cells have Kumagai and Oba's correction, with r²SCAN's static permittivity (a mean of 11.7), and the two cells are aligned by the potential at the atoms farthest from the cores. A charge counts only where our own test finds its carriers bound to the defect, and not spread through the cell or along a core. A carrier that only a hybrid's own relaxation would trap is missed.", "search": "At the core the learned potential PET-MAD made 96 relaxations, from unlike hollows and other places and from random leaps. At each charge of the main search another learned potential relaxed 76 starts. DFT relaxed 24 structures: the lowest of those, and at other charges its own lowest. The perfect crystal was searched likewise, with 17 in DFT.", "known_errors": "This kind of calculation missed its small check against measurements. In Si, r²SCAN binds neutral O 44% and neutral B 90% more strongly than measured, and neutral Au 53% more weakly, though measurements average over sites. A weaker check of sites, mostly against images of nitride alloys, passed with 9 of 10: in eight cases in GaN, AlN and diamond (four from one experiment) r²SCAN puts the solute on the observed side of the core, as its size alone would, and in GaN it picks the dislocation that gathers more Al, but not the one that gathers more Mg. Binding energies in other hosts, and the charge levels, are unchecked. In 15 repeats, a cell with 1.8 times the atoms changed r²SCAN's binding by 0.025 eV (3%) on average, and by up to 0.08 eV (20%) for a charged dopant in GaAs. In 5, a longer line changed it by 0.016 eV (1%) on average. In 29 random cases, two searches from different seeds, one twice as wide and neither with exchanges of atoms, gave main values within 0.05 eV in 25. For a vacancy and an interstitial in SiC they differed by 0.6 and 0.7 eV (19 and 66%). In 6 cases the energy at some charge differed by over 0.1 eV, so the other charges and the levels are less sure. On 67 bindings in 14 semiconductors, r²SCAN in VASP differed by 0.024 eV (2%) on average, and at most by 0.18 eV (43%), for Cu in InP. That leaves out five in which VASP ended in another spin state, and those in which it gave no value. In 58 tests of r²SCAN, PBEsol and RPBE on small cells, these settings gave forces within 0.5% of those at 600 eV with the default cores.", "charge": {"at_the_core": 0, "in_the_perfect_crystal": 2}, "binding_energy_eV": {"r²SCAN": 2.04, "HSE06": 2.0, "dielectric-dependent r²SCAN hybrid": 2.12}, "agreement": "All find attraction. They span 0.12 eV, or 6% of their mean size.", "by_charge": {"+2": {"r²SCAN at the core": "leaves holes in a band", "r²SCAN in the perfect crystal": "a central Si with 10 Si at 2.45–2.79 Å, 0.0 μB"}, "+1": {"r²SCAN at the core": "3 Si at 1.08–2.45 Å from the defect's middle, 1.0 μB", "r²SCAN in the perfect crystal": "a central Si with 7 Si at 2.40–2.79 Å, 1.0 μB", "binding_eV": {"r²SCAN": 2.0, "HSE06": 2.08}}, "0": {"r²SCAN at the core": "2 Si at 1.03–1.32 Å from the defect's middle, 0.0 μB", "r²SCAN in the perfect crystal": "a central Si with 6 Si at 2.37–2.38 Å, 0.0 μB", "binding_eV": {"r²SCAN": 2.16, "HSE06": 2.3}}, "−1": {"r²SCAN at the core": "3 Si at 1.15–2.62 Å from the defect's middle, 1.0 μB", "r²SCAN in the perfect crystal": "4 Si at 1.16–2.15 Å from the defect's middle, 1.0 μB", "binding_eV": {"r²SCAN": 2.45, "HSE06": 2.47}}, "−2": {"r²SCAN at the core": "3 Si at 1.12–2.57 Å from the defect's middle, 0.0 μB, but not stable while the clean core is neutral, so the core itself may hold these carriers", "r²SCAN in the perfect crystal": "4 Si at 1.20–2.14 Å from the defect's middle, 0.0 μB, and metastable, as freeing carriers to a band gains 0.20 eV"}}, "charge_levels": {"about": "Transitions between the charges that count, in eV above the perfect crystal's valence edge, so with no shallow, hydrogen-like ones. HSE06 has only the charges that r²SCAN makes stable, or nearly so, in or near its gap, at the core or in the crystal. The core's are given only within the window in which the clean core stays neutral, as judged by the clean array's bands and by opening a bond to trap two carriers.", "r²SCAN": {"crystal's_gap": 0.77, "in_the_perfect_crystal": {"+2/+1": 0.42, "+1/0": 0.47}, "window": [0.07, 0.59], "at_the_core": {"+1/0": 0.31, "0/−1": 0.51}, "binding_eV_with_the_Fermi_level_at_the_window's_ends": [1.65, 2.24]}, "HSE06": {"crystal's_gap": 1.15, "in_the_perfect_crystal": {"+2/+1": 0.7, "+1/0": 0.76, "0/−1": 0.96}, "window": [0.09, 0.97], "at_the_core": {"+1/0": 0.53, "0/−1": 0.79}, "binding_eV_with_the_Fermi_level_at_the_window's_ends": [1.47, 2.47]}}, "by_place": {"about": "r²SCAN's binding at each unlike place that it relaxed, with the charge 0 there and in the perfect crystal.", "columns": ["x from the core's middle (Å)", "y", "the clean site's volume (% over the crystal's)", "nearest atoms", "binding (eV)"], "rows": [[0.1, 0.2, 0.8, "2 Si at 1.03–1.32 Å from the defect's middle", 2.16], [0.0, 0.0, 1.8, "3 Si at 0.84–1.80 Å from the defect's middle", 2.01], [1.3, 0.8, 2.3, "a central Si with 6 Si at 2.24–2.77 Å", 1.72], [2.1, 0.9, 3.0, "a central Si with 3 Si at 2.29–2.58 Å", 1.62], [-1.6, 2.4, 4.3, "a central Si with 4 Si at 2.25–2.66 Å", 1.3], [1.4, -0.4, 1.7, "a central Si with 7 Si at 2.40–2.76 Å", 1.26]]}, "structures_in_r²SCAN": {"about": "Of the main states. Atoms are given in Å from the middle of the defect, with z along the line, and at the core y normal to {111}. The crystal's nearest neighbours are 2.36 Å apart. An interstitial's clean site is the six nearest atoms of the clean cell.", "clean_core": {"period_ang": 7.7, "in_7.70_ang_of_line": {"rings_of_3_4_5_or_7_atoms": {"5": 4, "7": 8}, "atoms_without_their_four_usual_neighbours": {}}, "shortest_and_longest_bonds_ang": {"Si–Si": [2.31, 2.46]}, "least_and_greatest_bond_angle_deg": [94, 134]}, "at_the_core": {"ang_from_the_core's_middle": 0.2, "side": "level with its middle", "clean_site's_Voronoi_volume_percent_over_the_crystal's": 0.8, "electron's_potential_energy_at_the_clean_site_over_the_far_atoms'_eV": -0.07, "nearest_atoms": "2 Si at 1.03–1.32 Å from the defect's middle", "host_atoms_that_moved_over_0.3_bonds": 4, "moment_added_to_the_cell_muB": 0.0, "atoms": ["Si 0.60 -0.68 0.50", "Si -0.78 0.28 -1.03", "Si 0.80 0.33 2.59", "Si -0.23 2.59 -0.92", "Si 2.68 -0.69 -0.76", "Si 0.40 -0.59 -2.81", "Si 0.02 -2.92 0.96", "Si -2.98 -0.50 -0.91", "Si -1.27 3.36 1.05", "Si 0.07 2.60 2.89", "Si -0.87 -0.64 3.78", "Si 2.13 3.29 -0.90", "Si 0.00 -2.90 -2.82", "Si 3.92 0.27 1.01", "Si 1.01 -3.84 -0.93", "Si -3.95 0.28 1.06", "Si 2.95 -0.50 2.99"]}, "in_the_perfect_crystal": {"nearest_atoms": "a central Si with 10 Si at 2.45–2.79 Å", "host_atoms_that_moved_over_0.3_bonds": 1, "moment_added_to_the_cell_muB": 0.0, "charge_correction_eV": 0.25, "atoms": ["Si 0.00 0.00 0.00", "Si 2.31 0.82 0.00", "Si -0.01 -2.46 0.00", "Si -1.16 0.82 2.00", "Si -1.16 0.82 -2.00", "Si 2.26 -1.60 0.00", "Si -1.14 -1.60 1.96", "Si 1.13 1.61 1.96", "Si -1.14 -1.60 -1.96", "Si 1.13 1.61 -1.96", "Si -2.28 1.61 0.00"]}}, "run_times": ["r²SCAN relaxation of the host alone in the dipole's cell, with a search for lower electronic states, in our DFT code (576 atoms): 339 s on 32 vCPUs (AMD EPYC).", "a search of a defect's sites and shapes, with the learned potential PET-MAD, 2 runs (576 atoms): 265 to 1,405 s each on 16 vCPUs (AMD EPYC).", "r²SCAN relaxation of the defect in the dipole's cell, with a search for lower electronic states, in our DFT code, 19 runs (577 atoms): 530 to 3,242 s each on 32 vCPUs (AMD EPYC, Intel Xeon).", "relaxations with a learned potential, and not DFT, 10 runs (577 atoms): 7 to 16 s each on one shared H100.", "r²SCAN relaxation of the defect in the dipole's cell, with a search for lower electronic states, in our DFT code, 5 runs (577 atoms): 27 to 58 s each on one H100.", "HSE06 single point of the defect in the dipole's cell, with a search for lower electronic states, in our DFT code, 3 runs (577 atoms): 42 to 52 s each on one H200.", "HSE06 single point of the host alone in the dipole's cell, with a search for lower electronic states, in our DFT code (576 atoms): 44 s on one H200.", "HSE06 single point of the defect in the dipole's cell, with a search for lower electronic states, in our DFT code (577 atoms): 49 s on one H100.", "r²SCAN relaxation of carriers that the clean core traps, in the dipole's cell, with a search for lower electronic states, in our DFT code, 2 runs (576 atoms): 328 to 339 s each on 32 vCPUs (AMD EPYC).", "dielectric-dependent r²SCAN hybrid single point of the defect in the dipole's cell, with a search for lower electronic states, in our DFT code (577 atoms): 58 s on one H200.", "dielectric-dependent r²SCAN hybrid single point of the host alone in the dipole's cell, with a search for lower electronic states, in our DFT code (576 atoms): 54 s on one H200.", "r²SCAN relaxation of the host alone in the perfect supercell, with a search for lower electronic states, in our DFT code (576 atoms): 321 s on 32 vCPUs (AMD EPYC).", "r²SCAN relaxation of the defect in the perfect supercell, with a search for lower electronic states, in our DFT code, 15 runs (577 atoms): 322 to 1,169 s each on 32 vCPUs (AMD EPYC).", "r²SCAN relaxation of the defect in the perfect supercell, with a search for lower electronic states, in our DFT code, 2 runs (577 atoms): 35 to 37 s each on one H100.", "HSE06 single point of the defect in the perfect supercell, with a search for lower electronic states, in our DFT code, 3 runs (577 atoms): 41 to 51 s each on one H200.", "HSE06 single point of the host alone in the perfect supercell, with a search for lower electronic states, in our DFT code (576 atoms): 47 s on one H100.", "HSE06 single point of the defect in the perfect supercell, with a search for lower electronic states, in our DFT code, 2 runs (577 atoms): 54 to 70 s each on one H100.", "dielectric-dependent r²SCAN hybrid single point of the defect in the perfect supercell, with a search for lower electronic states, in our DFT code (577 atoms): 63 s on one H100.", "dielectric-dependent r²SCAN hybrid single point of the host alone in the perfect supercell, with a search for lower electronic states, in our DFT code (576 atoms): 56 s on one H200."]}